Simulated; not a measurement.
{"material": "amorphous Ti₇₃Ta₁₄Zn₁₃ oxide", "family": "optical oxide films and glasses", "design": {"base": "Ti", "second": "Ta", "second_percent": 14, "third": "Zn", "third_percent": 13, "fourth": null, "fourth_percent": 0}, "nominal_atomic_percent": {"O": 65.99, "Ta": 4.76, "Ti": 24.83, "Zn": 4.42}, "method": "One cell of this glass, which learned potentials quenched from the melt and DFT then relaxed. One cell's values scatter about the glass's. Springs kept the hot anions from pairing. So fast a quench leaves more disorder than a real glass has, and the composition may really crystallise or unmix. VASP then calculated the cells in r²SCAN+rVV10 at one k-point, without spin. A learned potential proposes how the ions follow a strain or a field, and directions in which it slides are pinned. That can leave one cell's modulus a fifth too high. The moduli are Voigt's averages, an upper bound. Neighbours are counted within 1.32 times the cation's usual distance to its three nearest anions, and their means are over the cations. The mean bond length averages each kind of bond's median. The formation energy is from the elements' crystals and molecules, with no correction. The electrons' responses are plain r²SCAN's. The spectrum is of independent electrons on a finer mesh, with the empty bands raised by HSE06's shift. Tauc's line is fitted where α is 30,000 to 200,000 per cm, and no gap is given where it ends well below the cells' lowest transitions. The index is at 633 nm, from ε∞ in a finite field, with that spectrum's dispersion.", "check_against_measurements": {"summary": "Against measurements on dense films and bulk glasses of oxides and oxynitrides, this method's mean error, and its root-mean-square error in a change, were: density 1% low and 5% (45 cases); Young's modulus 18% low and 21% (29 cases); index 1% high and 3% (34 cases); dielectric constant κ 3% low and 37% (76 cases); Tauc gap 13% low and 23% (31 cases, and 1 with no value). Over amorphous materials of all sorts, they were 1% high and 2% for 50 bond lengths, and 1% high and 13% for 53 coordination numbers. No formation energy or thermal conductivity was compared.", "properties": {"density": {"bar": "met", "least_change_taken_as_resolved": "12%"}, "Young's modulus": {"bar": "missed, with an error in a change of 21% (23% among films), against a bar of 11% and 64% for predicting no change", "least_change_taken_as_resolved": "26%"}, "refractive index": {"bar": "missed, with an error in a change of 4.1% among films, against a bar of 3.5% and 19% for predicting no change", "least_change_taken_as_resolved": "7%"}, "dielectric constant κ": {"bar": "missed, with an error in a change of 37% (45% among films), against a bar of 15% and 90% for predicting no change", "least_change_taken_as_resolved": "57%"}, "Tauc gap": {"bar": "missed, with an error in a change of 23%, against a bar of 9% and 39% for predicting no change", "least_change_taken_as_resolved": "26%"}, "mean bond length": {"bar": "missed, with an error in a change of 2.7% among films, against a bar of 2% and 22% for predicting no change", "least_change_taken_as_resolved": "4%"}, "mean coordination number": {"bar": "missed, with an error in a change of 13% (15% among films), against a bar of 10% and 69% for predicting no change", "least_change_taken_as_resolved": "17%"}}}, "atoms_in_the_cell": {"O": 65, "Ta": 4, "Ti": 25, "Zn": 5}, "density_g_per_cm3": 4.993, "youngs_modulus_gpa": 132.493, "mean_coordination": 5.912, "mean_bond_length_angstrom": 1.98, "formation_energy_ev_per_atom": -3.086, "static_dielectric_constant": 31.48, "refractive_index": 2.401, "tauc_gap_ev": 4.01, "bulk_modulus_gpa": 125.614, "shear_modulus_gpa": 50.027, "electronic_dielectric_constant": 5.428, "hse06_gap_between_levels_at_gamma_ev": 4.11, "failures": [], "structure_from_the_learned_potential": {"cubic_cell_side_angstrom": 10.317, "positions_angstrom": {"O": [[9.735, 6.485, 9.211], [2.593, 8.75, 9.484], [9.373, 1.241, 8.802], [7.76, 3.051, 2.088], [9.869, 7.294, 2.862], [3.451, 9.829, 2.401], [2.25, 5.005, 3.177], [6.652, 10.005, 1.738], [2.997, 4.59, 6.063], [8.153, 8.583, 10.045], [2.167, 3.997, 0.455], [7.362, 7.842, 4.736], [10.026, 9.04, 8.347], [0.78, 0.011, 2.528], [9.296, 0.367, 6.542], [4.855, 8.533, 6.039], [1.578, 0.697, 7.456], [6.843, 5.89, 7.894], [8.846, 0.996, 1.168], [3.991, 6.56, 7.701], [1.881, 6.07, 8.864], [0.428, 8.183, 0.585], [5.242, 7.292, 0.762], [3.74, 2.407, 9.028], [5.463, 5.495, 5.742], [6.989, 0.485, 9.623], [0.299, 2.79, 2.082], [1.968, 7.97, 3.216], [7.539, 7.643, 2.298], [7.527, 8.432, 7.407], [9.945, 8.144, 5.353], [1.399, 9.895, 5.033], [6.896, 3.156, 5.053], [4.511, 3.685, 3.944], [5.893, 2.541, 0.036], [6.971, 0.39, 4.809], [0.881, 3.366, 8.474], [2.745, 6.753, 0.937], [4.404, 5.139, 9.721], [8.918, 9.836, 3.476], [9.507, 3.679, 10.277], [5.257, 9.441, 3.885], [2.333, 1.992, 3.613], [4.35, 0.498, 7.463], [1.682, 0.83, 10.25], [5.414, 4.514, 1.688], [8.785, 3.161, 6.763], [3.567, 2.375, 1.611], [4.508, 0.228, 9.956], [7.035, 5.362, 3.439], [8.383, 5.546, 5.832], [1.56, 7.954, 7.212], [6.828, 0.744, 7.215], [4.653, 6.787, 3.318], [0.848, 2.77, 5.837], [4.109, 1.02, 5.0], [7.927, 5.689, 0.923], [0.213, 5.564, 1.167], [5.293, 8.15, 8.86], [0.59, 5.475, 6.283], [5.97, 3.188, 7.696], [5.782, 1.781, 2.688], [9.612, 4.783, 3.651], [2.996, 6.939, 5.234], [9.229, 2.072, 4.34]], "Ta": [[5.543, 1.509, 8.637], [6.75, 4.47, 6.576], [8.256, 9.911, 8.384], [9.917, 4.181, 5.425]], "Ti": [[5.354, 10.29, 5.835], [6.189, 3.555, 3.267], [0.93, 7.779, 9.08], [0.481, 9.286, 6.487], [6.985, 1.424, 1.185], [8.998, 7.38, 0.756], [3.908, 6.849, 9.682], [9.734, 1.138, 2.747], [8.35, 6.586, 3.985], [0.301, 8.857, 3.733], [8.08, 1.572, 5.623], [6.174, 6.148, 1.812], [2.078, 3.274, 2.37], [0.794, 4.704, 9.746], [7.104, 9.207, 3.44], [2.908, 0.322, 9.038], [4.156, 3.486, 0.13], [3.823, 8.182, 3.972], [0.196, 1.998, 7.527], [2.339, 6.17, 6.817], [3.823, 5.218, 4.63], [5.643, 7.372, 7.323], [9.05, 4.299, 1.591], [3.992, 1.089, 3.044], [1.543, 6.474, 2.153]], "Zn": [[2.239, 1.371, 5.521], [8.616, 6.737, 7.646], [5.861, 9.09, 0.209], [1.974, 9.531, 1.145], [0.033, 1.821, 0.075]]}}, "structure_relaxed_by_dft": {"cubic_cell_side_angstrom": 10.302, "positions_angstrom": {"O": [[9.732, 6.482, 9.176], [2.617, 8.708, 9.464], [9.359, 1.258, 8.778], [7.741, 3.057, 2.086], [9.84, 7.293, 2.845], [3.436, 9.784, 2.391], [2.251, 4.99, 3.183], [6.636, 9.994, 1.735], [2.997, 4.575, 6.068], [8.157, 8.585, 10.031], [2.159, 3.992, 0.471], [7.309, 7.84, 4.727], [10.034, 9.053, 8.34], [0.768, 10.3, 2.524], [9.292, 0.374, 6.518], [4.869, 8.502, 6.017], [1.585, 0.692, 7.433], [6.854, 5.879, 7.889], [8.828, 0.995, 1.181], [3.981, 6.571, 7.681], [1.889, 6.061, 8.846], [0.437, 8.176, 0.58], [5.227, 7.291, 0.762], [3.726, 2.404, 8.998], [5.454, 5.498, 5.739], [6.976, 0.485, 9.608], [0.313, 2.783, 2.093], [1.953, 7.947, 3.208], [7.514, 7.643, 2.3], [7.535, 8.431, 7.384], [9.909, 8.119, 5.344], [1.402, 9.866, 5.019], [6.879, 3.157, 5.045], [4.482, 3.682, 3.923], [5.874, 2.535, 0.04], [6.953, 0.393, 4.8], [0.889, 3.375, 8.447], [2.737, 6.723, 0.931], [4.379, 5.133, 9.701], [8.896, 9.826, 3.481], [9.514, 3.661, 10.28], [5.225, 9.458, 3.878], [2.337, 1.944, 3.611], [4.353, 0.451, 7.47], [1.666, 0.805, 10.218], [5.401, 4.513, 1.686], [8.768, 3.166, 6.75], [3.565, 2.35, 1.609], [4.498, 0.227, 9.965], [7.019, 5.359, 3.438], [8.368, 5.54, 5.798], [1.547, 7.931, 7.2], [6.825, 0.749, 7.205], [4.651, 6.776, 3.308], [0.856, 2.769, 5.821], [4.115, 1.038, 5.01], [7.919, 5.687, 0.935], [0.197, 5.586, 1.142], [5.308, 8.126, 8.847], [0.586, 5.468, 6.269], [5.961, 3.176, 7.689], [5.777, 1.782, 2.693], [9.598, 4.774, 3.62], [2.986, 6.928, 5.225], [9.207, 2.088, 4.339]], "Ta": [[5.535, 1.507, 8.619], [6.746, 4.46, 6.576], [8.251, 9.895, 8.381], [9.901, 4.166, 5.398]], "Ti": [[5.35, 10.265, 5.829], [6.174, 3.56, 3.268], [0.919, 7.764, 9.063], [0.479, 9.257, 6.471], [6.96, 1.442, 1.187], [8.985, 7.368, 0.777], [3.896, 6.864, 9.656], [9.722, 1.151, 2.753], [8.323, 6.597, 3.983], [0.298, 8.848, 3.722], [8.064, 1.566, 5.628], [6.141, 6.151, 1.824], [2.101, 3.25, 2.385], [0.797, 4.696, 9.725], [7.083, 9.214, 3.428], [2.918, 0.294, 9.027], [4.129, 3.492, 0.119], [3.806, 8.167, 3.963], [0.214, 1.992, 7.515], [2.325, 6.144, 6.816], [3.819, 5.217, 4.634], [5.641, 7.34, 7.301], [9.045, 4.308, 1.604], [4.0, 1.057, 3.043], [1.545, 6.447, 2.154]], "Zn": [[2.258, 1.376, 5.538], [8.623, 6.738, 7.594], [5.854, 9.08, 0.211], [1.962, 9.506, 1.135], [0.022, 1.802, 0.084]]}}, "run_times": ["melt and quench on the learned potential PET-MAD-S 1.6 (with VASP's single points, to correct its pressure), 6 runs (97 to 101 atoms): 7,579 to 8,057 s each on 4 vCPUs (AMD EPYC).", "r²SCAN+rVV10 relaxation in VASP, 6 runs (97 to 101 atoms): 497 to 3,652 s each on 16 vCPUs (AMD EPYC, Intel Xeon).", "r²SCAN response to a field in VASP, 4 runs (97 to 101 atoms): 1,186 to 1,899 s each on 16 vCPUs (AMD EPYC, Intel Xeon).", "r²SCAN+rVV10 force constants in VASP, 4 runs (97 to 101 atoms): 1,272 to 3,764 s each on 16 vCPUs (AMD EPYC).", "r²SCAN+rVV10 elastic constants in VASP, 6 runs (97 to 101 atoms): 2,210 to 6,955 s each on 16 vCPUs (AMD EPYC).", "HSE06 levels in VASP, 4 runs (97 to 101 atoms): 186 to 1,175 s each on 16 vCPUs (AMD EPYC, Intel Xeon).", "r²SCAN optical spectrum in VASP, 4 runs (97 to 101 atoms): 517 to 1,228 s each on 16 vCPUs (AMD EPYC, Intel Xeon)."]}